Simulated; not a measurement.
{"formula": "K3SmSi2O7", "space_group": "P6_3/mcm", "property": "band gap under pressure", "method": {"name": "r²SCAN, from cells of slightly less and more volume with the shape and atoms relaxed, at 0 K", "program": "our DFT code", "known_error": "In our tests of r²SCAN on nine mostly stiff crystals without moments, the gap's dE/d ln V was on average 1.0 eV from the measured one and its dE/dP 7 meV per GPa, though a soft crystal's error per GPa can be many times that; none of those tests used our PAW files with 4f in the core."}, "notes": ["With 4f held in the core, the band edges are those of the other electrons, and the real crystal may have a 4f level between them.", "The remaining notes are on the crystal's structure and ground state.", "Sm is calculated as trivalent, with its 4f electrons held in the core, so their moment and levels are left out. Its PAW file is pslibrary's, regenerated with an added f projector that was set by agreement with VASP.", "Sm's empty 4f level may really lie below the conduction band, and narrow the gap.", "The gap in r²SCAN is usually too narrow, unless a real 4f level lies inside it."], "caution": "The crystal's structure or ground state is in some doubt; see the notes after the results.", "structure": {"cell": {"a": 9.992, "c": 14.511}, "sites": [["K", "2b", 0, 0, 0], ["K", "4c", "1/3", "2/3", 0.25], ["K", "12k", 0.3309, 0, 0.0888], ["Sm", "2a", 0, 0, 0.25], ["Sm", "4d", "1/3", "2/3", 0], ["Si", "12k", 0.3406, 0, 0.6435], ["O", "6g", 0.5969, 0, 0.25], ["O", "12k", 0.1783, 0, 0.6455], ["O", "24l", 0.1536, 0.4751, 0.5936]], "relaxed_in": "r²SCAN", "starting_structure": "a calculated one from the Materials Project"}, "values": {"gap_slope_with_pressure_meV_per_GPa": 26.1, "gap_slope_with_log_volume_eV": -2.41, "least_direct_gap_slope_with_log_volume_eV": -2.41, "hydrostatic_bulk_modulus_GPa": 92.4}, "ground_state": {"method": "r²SCAN", "program": "our DFT code", "energy_above_hull_meV_per_atom": 0, "band_gap_eV": 4.17, "magnetic_order_without_4f_moments": "none"}, "notes_on_the_results": {"notes": ["With 2% less and more volume (steps of 0.02 in ln V), and the shape and atoms relaxed, the pressure changes by +1.93 and −1.77 GPa, which is a bulk modulus of 92.4 GPa. Each 1% of volume changes a by 0.34% and c by 0.32%.", "The r²SCAN gap changes by +48 meV when squeezed and by −49 meV when stretched, so dE/d ln V is −2.41 eV and dE/dP is 26.1 meV per GPa.", "The gap stays direct, so the least direct gap has nearly the same slope.", "The remaining notes are on the crystal's structure and ground state.", "Learned potentials relaxed some other structures of this formula and put them higher, and DFT didn't calculate them, so one may still be lower."]}, "run_times": {"this_property": ["Our DFT code, r²SCAN relaxation in a fixed cell, 5 runs (78 atoms, 48 k-points): from 17 s (2 steps) to 77 s (3 steps) on 16 vCPUs, summing to 4.0 min.", "Our DFT code, r²SCAN single point with band energies, 3 runs (78 atoms, 18 k-points, bands at 12 k-points): 15 to 39 s each on 16 vCPUs, summing to 73 s.", "Together these used 83 vCPU-minutes."]}}